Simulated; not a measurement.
{"formula": "Cu2Ga2Te3Se", "space_group": "C2", "property": "electric field gradients and quadrupole couplings", "method": {"name": "r²SCAN+rVV10", "program": "dft", "known_error": "In our tests on 74 crystals, 83 quadrupole couplings of various elements lay typically 10% from the measured ones, and within 25% four times in five, though small ones can be far off."}, "notes": ["The gradients are for atoms at rest. Vzz is the tensor's principal value of largest size. A coupling is the size of eQVzz/h, for the isotope's tabulated quadrupole moment Q (Stone, IAEA, INDC(NDS)-0833, 2021). A site's number counts its element's sites in the structure's order.", "Spin–orbit coupling is left out, which can move the gradients at and beside Te. In our tests it moved some heavy elements' by next to nothing, and Bi's in Bi₂Se₃ by over half.", "The remaining notes are on the crystal's structure and ground state.", "r²SCAN+rVV10 puts Cu's and Ag's filled d levels too high, so such a compound's gap is typically 0.6 to 1.1 eV too narrow, and can close.", "With spin–orbit coupling a gap in r²SCAN+rVV10 is usually too narrow, so it needn't be nearer the real one than the gap without."], "caution": "Some of these results are doubtful; see the notes after them.", "structure": {"cell": {"a": 13.084, "b": 5.904, "c": 5.892, "beta": 116.37}, "sites": [["Cu", "4c", 0.1186, 0, 0.855], ["Ga", "4c", 0.1218, 0.4757, 0.3821], ["Te", "2a", 0, 0.7454, 0], ["Te", "4c", 0.2498, 0.736, 0.7638], ["Se", "2b", 0, 0.2333, 0.5]], "relaxed_in": "r²SCAN+rVV10", "starting_structure": "a calculated one from the Open Quantum Materials Database"}, "values": {"sites": {"Cu": {"Vzz_1e21_V_per_m2": 0.84, "asymmetry": 0.79, "Vzz_axis": "at 85° to its shortest bond (to Se)", "isotope": "63Cu", "quadrupole_coupling_size_MHz": 4.48, "highest_NQR_line_MHz": 2.46}, "Ga": {"Vzz_1e21_V_per_m2": 0.68, "asymmetry": 0.88, "isotope": "69Ga", "quadrupole_coupling_size_MHz": 2.8, "highest_NQR_line_MHz": 1.57}, "Te1": {"Vzz_1e21_V_per_m2": -27.9, "asymmetry": 0.61}, "Te2": {"Vzz_1e21_V_per_m2": -27.1, "asymmetry": 0.78}, "Se": {"Vzz_1e21_V_per_m2": -16.2, "asymmetry": 0.8}}}, "ground_state": {"method": "r²SCAN+rVV10", "program": "dft", "energy_above_hull_meV_per_atom": 12, "magnetic_order": "none"}, "notes_on_the_results": {"notes": ["By Löwdin's projections, Cu's d orbitals hold 9.83 electrons, and dxy + dx²−y² − (dxz + dyz)/2 − dz² is 0.00, with z along the axis of Vzz. These counts move charge from anions to cations, so they compare only between sites with like neighbours, and to about 0.03 electron. A positive imbalance makes Vzz more positive, but uneven p orbitals, which aren't counted, often outweigh it.", "Where the asymmetry is near 1, Vzz's sign and axis say little."]}, "run_times": {"this_property": ["r²SCAN+rVV10 single point with electric field gradients (8 atoms, 200 k-points): 36 s on 4 vCPUs (AMD EPYC).", "r²SCAN+rVV10 single point (8 atoms, 200 k-points): 39 s on 4 vCPUs (AMD EPYC).", "Together these used 5.0 vCPU-minutes."]}}